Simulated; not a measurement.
{"formula": "ThGa2", "space_group": "P6/mmm", "property": "Seebeck coefficient against doping and temperature", "of": {"carriers": "electrons"}, "method": {"name": "Boltzmann equation at a constant relaxation time, on HSE06's bands with spin–orbit coupling", "program": "The DFT code and BoltzTraP2 26.3.1", "known_error": "In our tests on five undoped semimetals at 300 K, it had the wrong sign in two, and missed the measured coefficients by 8 to 79 μV/K, while it gave another, Fe₂VAl, a false gap of about 1 eV. In later tests with the DFT code on ScAs and WSi₂, whose bands overlap by over 1 eV, it had the right signs, and missed their small coefficients by up to 7 μV/K. Our only test on a doped crystal whose bands overlap by over 0.1 eV in r²SCAN was Cu₃SbSe₄, which is really a semiconductor, and there it missed measured coefficients by up to 370 μV/K. Our tests had bands that were fitted to HSE06's levels at fewer k-points."}, "notes": ["Each mass is that of one parabolic band with as many electrons and the same conductivity or Seebeck coefficient. Those are of the electrons alone, and count the undoped crystal's own among them.", "The values without an axis are for grains of all orientations side by side.", "While one sign of carrier conducts, the coefficient depends on how the relaxation time changes with energy, and not on its length. The second set of values has scattering in proportion to the density of states, which in doped crystals missed measurements by more, nearly always falling short, and sometimes had the wrong sign. Among undoped semimetals it had the measured sign in CoSi, NbP, NbAs, TaAs and ScAs, but on r²SCAN's bands not in Fe₂VAl.", "Doping only moves the Fermi level in the static crystal's bands, which is crude at 10²¹ per cm³. Phonon drag and polarons are left out, and whether the crystal can be so doped or so heated isn't calculated.", "The remaining notes are on the crystal's structure and ground state.", "A real form can lie above another if it is made at high pressure or temperature. DFT can also misrank two forms, as r²SCAN puts rutile above anatase, and hcp Co above bcc."], "caution": "Some of these results are doubtful; see the notes after them.", "structure": {"cell": {"a": 4.232, "c": 4.292}, "sites": [["Th", "1a", 0, 0, 0], ["Ga", "2d", "1/3", "2/3", 0.5]], "relaxed_in": "r²SCAN", "starting_structure": "a measured one from the Crystallography Open Database"}, "values": {"net_doping_per_cm3": [1e+18, 1e+19, 1e+20, 1e+21], "seebeck_coefficient_microvolt_per_K": {"300 K": [-40, -40, -38, -28], "600 K": [-68, -68, -67, -54], "900 K": [-80, -80, -81, -74]}, "seebeck_coefficient_with_scattering_by_density_of_states_microvolt_per_K": {"300 K": [-6, -6, -5, -18], "600 K": [-12, -12, -14, -22], "900 K": [-11, -11, -13, -21]}, "seebeck_coefficient_by_axis_microvolt_per_K": {"a": {"300 K": [-36, -36, -35, -26], "600 K": [-61, -61, -61, -52], "900 K": [-70, -71, -72, -70]}, "c": {"300 K": [-50, -50, -47, -31], "600 K": [-86, -86, -83, -60], "900 K": [-102, -102, -101, -84]}}, "conductivity_over_relaxation_time_1e18_per_ohm_m_s": {"300 K": [140, 140, 150, 230], "600 K": [140, 140, 150, 230], "900 K": [140, 140, 150, 230]}, "conductivity_over_relaxation_time_by_axis_1e18_per_ohm_m_s": {"a": {"300 K": [150, 150, 160, 240], "600 K": [150, 150, 160, 230], "900 K": [150, 150, 160, 230]}, "c": {"300 K": [130, 130, 140, 230], "600 K": [120, 120, 130, 220], "900 K": [130, 130, 140, 220]}}, "undoped_seebeck_coefficient_microvolt_per_K": {"300 K": -40, "600 K": -68, "900 K": -80}, "undoped_seebeck_coefficient_with_scattering_by_density_of_states_microvolt_per_K": {"300 K": -6, "600 K": -12, "900 K": -11}, "undoped_seebeck_coefficient_by_axis_microvolt_per_K": {"a": {"300 K": -36, "600 K": -61, "900 K": -70}, "c": {"300 K": -50, "600 K": -86, "900 K": -102}}, "undoped_conductivity_over_relaxation_time_1e18_per_ohm_m_s": {"300 K": 140, "600 K": 140, "900 K": 140}, "undoped_conductivity_over_relaxation_time_by_axis_1e18_per_ohm_m_s": {"a": {"300 K": 150, "600 K": 150, "900 K": 150}, "c": {"300 K": 130, "600 K": 120, "900 K": 130}}, "undoped_carriers_of_each_sign_per_cm3": {"300 K": 4.4e+20, "600 K": 4.8e+20, "900 K": 5.4e+20}, "fermi_level_above_the_conduction_band_bottom_eV": {"300 K": [0.2, 0.2, 0.21, 0.31], "600 K": [0.19, 0.19, 0.2, 0.3], "900 K": [0.17, 0.17, 0.18, 0.29]}, "conductivity_mass_in_electron_masses": {"300 K": [0.12, 0.12, 0.12, 0.15], "600 K": [0.13, 0.13, 0.13, 0.16], "900 K": [0.15, 0.15, 0.15, 0.18]}, "seebeck_mass_in_electron_masses": {"300 K": [1.2, 1.2, 1.3, 1.3], "600 K": [1.3, 1.3, 1.3, 1.3], "900 K": [1.3, 1.3, 1.3, 1.4]}, "highest_power_factor_over_relaxation_time_1e10_W_per_m_K2_s": {"300 K": 23, "600 K": 71, "900 K": 130}, "doping_at_that_power_factor_per_cm3": {"300 K": 1e+17, "600 K": 5e+20, "900 K": 1e+21}, "seebeck_coefficient_at_that_power_factor_microvolt_per_K": {"300 K": -40, "600 K": -62, "900 K": -74}, "overlap_of_these_bands_eV": 0.53}, "ground_state": {"method": "r²SCAN", "program": "dft", "energy_above_hull_meV_per_atom": 6, "magnetic_order": "none"}, "notes_on_the_results": {"notes": ["Those differ slightly, which adds to the error of any difference between the runs, and can by itself fail a check.", "HSE06's levels were calculated at every k-point. A rough fit to them, from r²SCAN's bands, served only to choose the first of those k-points.", "The bands have an overlap of 0.53 eV, against an overlap of 0.63 eV in r²SCAN with spin–orbit coupling. A narrow gap or an overlap can change much with the method, and these results with it. HSE06 places f bands only roughly, so these results would be unreliable if the narrow f bands of Th lay near a band edge, which this calculation doesn't tell.", "Within 0.3 eV of their bottom, the conduction bands have minima at Γ (one valley), at a point near k = (0.5, 0, 0.24) (6 valleys, 0.04 eV higher), at a point near k = (0.4, 0.2, 0) (6 valleys, 0.05 eV higher), at a point near k = (0.18, 0.18, 0.14) (12 valleys, 0.06 eV higher) and further off at other points. Here k is in the reciprocal axes of the conventional cell. Valleys with a barrier of under 15 meV between them count as one. Where two bands cross, the interpolation can make the crossing look like a valley.", "The sums count the calculated bands' states within 1.2 eV of the band edges, with BoltzTraP2's limit on the Fermi function's argument (fd._FD_XMAX) set to 60. For the second set, our script finds the mean squared velocity at each energy in bins of 0.005 meV, on up to eight randomly shifted k-meshes.", "BoltzTraP2 interpolated the bands from 745 k-points that symmetry leaves distinct, and misses further points in and around the overlap by about 2 meV. As a check, the sums were repeated with those further points in the interpolation, and on a coarser mesh of the interpolated bands, each time with other random shifts. That changes the given tables of Seebeck coefficients and conductivities by 1% or less, with a coefficient's size taken as at least 86 μV/K and at most 500.", "If the real crystal has a gap, even HSE06 may leave it too narrow or closed, since the structure was relaxed without one, which can move the bonds that set it.", "The undoped crystal's own electrons and holes change the coefficient by 10 μV/K or more up to 10²¹ per cm³ at 300 K, up to 10²¹ at 600 K and up to 10²¹ at 900 K, and the second set's often at heavier doping and lower temperature too. Those values hang on the overlap, and on giving electrons and holes the same relaxation time.", "The undoped values hang on the overlap, and the coefficient above all on the assumption that electrons and holes have the same relaxation time.", "The highest power factor is sought among the dopings of 10¹⁷ to 10²¹ per cm³ that give the coefficient the carriers' own sign, and leave the Fermi level within 0.5 eV of the overlap. At 300 and 900 K it is still rising at one of those limits. At 300, 600 and 900 K its coefficient is under 100 μV/K in size, so the carriers' own conduction of heat would leave a poor thermoelectric.", "The remaining notes are on the crystal's structure and ground state.", "The crystal lies 6 meV per atom above another structure of this formula, a measured one (COD 1522653) in space group I4_1/amd."]}, "run_times": {"this_property": ["r²SCAN+SOC single point with band energies, 5 runs (3 atoms, 10×10×10 k-mesh): from 19 s (bands at 12 k-points) to 31 s (bands at 60 k-points) on 4 vCPUs (Intel Xeon), summing to 2.2 min.", "r²SCAN+SOC single point with band energies, 3 runs (3 atoms, 10×10×10 k-mesh): from 10 s (bands at 246 k-points) to 19 s (bands at 255 k-points) on 16 vCPUs (Intel Xeon), summing to 42 s.", "Gaussian-process model of a hybrid's correction to the bands, 5 runs: 2 to 3 s each on 4 vCPUs (AMD EPYC), summing to 13 s.", "HSE06+SOC single point with band energies, 4 runs (3 atoms, 5×5×5 k-mesh, light settings): from 19 s to 66 s (both of those: bands at 20 k-points) on 16 vCPUs, summing to 2.9 min.", "HSE06+SOC single point with band energies, 6 runs (3 atoms, 5×5×5 k-mesh, light settings): from 38 s (bands at 2 k-points) to 67 min (bands at 266 k-points) on 16 vCPUs (Intel Xeon), summing to 3.3 h.", "BoltzTraP2, band interpolation and Boltzmann transport, 3 runs (3 atoms, 7 bands): from 1.8 min to 2.4 min (both of those: 745 irreducible k-points) on 4 vCPUs (AMD EPYC), summing to 6.0 min.", "BoltzTraP2, band interpolation and search for valleys (3 atoms, 7 bands, 745 irreducible k-points): 64 s on 4 vCPUs (AMD EPYC).", "Together these used 54 vCPU-hours."]}}